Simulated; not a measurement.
{"series": "Core levels after adsorption of the metal carbonyls on bare NiSi(010), in the setting Pnma, whose b is the shortest axis", "what_changes": "the metal", "about": "These values are gathered from the members' own records, and the series may have further members that aren't given here. A pair of members is compared in the methods that have both. The methods disagree on it if two put it in opposite orders, each by more than any stated margin, and it's otherwise too close to tell if one is within that margin. Signs are counted likewise. A percentage is null where the mean size is within the margin. Agreement between methods doesn't show that they're right.", "quantities": [{"quantity": "shift of the named atom's line from the free molecule's, in eV", "methods_and_checks": ["Plane-wave PAW DFT in VASP 6.6.1, as the difference of total energies with and without a core hole, corrected on a surface for the hole's periodic images. Each functional takes the same structure, which r²SCAN+rVV10 in our DFT code relaxed, mostly from a learned potential's proposal. Each element's binding energies are tied to one measured line, so the functionals' agreement on their size shows little, and it's their changes between members that test them. The runs have a frozen core, and on our test molecules r²SCAN's 2p shifts of Al, Si, P and S were on average 6 to 7% larger than all-electron PySCF's, by up to 0.6 eV, and some metals' were off by as large a share or more. A small shift whose initial- and final-state parts nearly cancel can be off by a larger one. A member with unlike atoms of an element gives the sort that its note names. Unless the quantity names an element, that atom can be of another element from one member to the next, as the one that binds comes first. Outside metals each face has its own zero, its vacuum level, so a change of binding energy between faces includes that of their potentials, and spectra wouldn't show it as it stands. Members can differ in their site and coverage, and their own records have the known errors."], "members": [{"member": "Cr(CO)6", "note": "2p3/2 of Cr in Cr(CO)6, bonded to 6 C; counted from free Cr(CO)6's Cr bonded to 6 C; its own record has a doubt; its sort is unchecked against measurements", "r²SCAN": -2.51, "RPBE": -2.55, "PBEsol": -2.51}, {"member": "Ni(CO)4", "note": "2p3/2 of Ni in Ni(CO)4, bonded to 4 C, and to Si and 2 Ni of the surface; counted from free Ni(CO)4's Ni bonded to 4 C; its own record has a doubt; its sort is unchecked against measurements", "r²SCAN": -3.04, "RPBE": -3.07, "PBEsol": -3.0}, {"member": "Mo(CO)6", "note": "", "r²SCAN": -2.03, "RPBE": -2.06, "PBEsol": -2.0}], "agreement": {"margin": 0.1, "all methods": {"on_each_member's_sign": {"agree": 3, "disagree": 0}, "on_each_pair's_order": {"agree": 3, "disagree": 0}}, "RPBE against r²SCAN": {"on_each_member's_sign": {"agree": 3, "disagree": 0}, "on_each_pair's_order": {"agree": 3, "disagree": 0}, "mean_difference": -0.0333, "mean_absolute_difference_as_percent_of_the_mean_size": 1.3, "mean_absolute_difference_in_changes_between_members_as_percent_of_their_mean_size": 1.0}, "PBEsol against r²SCAN": {"on_each_member's_sign": {"agree": 3, "disagree": 0}, "on_each_pair's_order": {"agree": 3, "disagree": 0}, "mean_difference": 0.0233, "mean_absolute_difference_as_percent_of_the_mean_size": 0.9, "mean_absolute_difference_in_changes_between_members_as_percent_of_their_mean_size": 4.0}}}, {"quantity": "O 1s binding energy from the Fermi level, in eV", "methods_and_checks": ["Plane-wave PAW DFT in VASP 6.6.1, as the difference of total energies with and without a core hole, corrected on a surface for the hole's periodic images. Each functional takes the same structure, which r²SCAN+rVV10 in our DFT code relaxed, mostly from a learned potential's proposal. Each element's binding energies are tied to one measured line, so the functionals' agreement on their size shows little, and it's their changes between members that test them. The runs have a frozen core, and on our test molecules r²SCAN's 2p shifts of Al, Si, P and S were on average 6 to 7% larger than all-electron PySCF's, by up to 0.6 eV, and some metals' were off by as large a share or more. A small shift whose initial- and final-state parts nearly cancel can be off by a larger one. A member with unlike atoms of an element gives the sort that its note names. Unless the quantity names an element, that atom can be of another element from one member to the next, as the one that binds comes first. Outside metals each face has its own zero, its vacuum level, so a change of binding energy between faces includes that of their potentials, and spectra wouldn't show it as it stands. Members can differ in their site and coverage, and their own records have the known errors."], "members": [{"member": "Cr(CO)6", "note": "1s of O in Cr(CO)6, bonded to C, and to Si of the surface; its own record has a doubt; its sort is unchecked against measurements", "r²SCAN": 531.31, "RPBE": 531.29, "PBEsol": 531.46}, {"member": "Ni(CO)4", "note": "1s of O in Ni(CO)4, bonded to C; the mean of 3 at 531.95 and 1 at 533.22 in r²SCAN; its own record has a doubt; its sort is unchecked against measurements", "r²SCAN": 532.27, "RPBE": 532.21, "PBEsol": 532.3}, {"member": "Mo(CO)6", "note": "", "r²SCAN": 531.94, "RPBE": 531.91, "PBEsol": 532.06}, {"member": "W(CO)6", "note": "1s of O in W(CO)6, bonded to C, and to Si of the surface; the mean of 1 at 531.82 and 1 at 532.41 in r²SCAN; its sort is unchecked against measurements", "r²SCAN": 532.11, "RPBE": 532.06, "PBEsol": 532.21}], "agreement": {"margin": 0.1, "all methods": {"on_each_member's_sign": {"agree": 4, "disagree": 0}, "on_each_pair's_order": {"agree": 5, "disagree": 0, "too_close_to_tell": 1}}, "RPBE against r²SCAN": {"on_each_member's_sign": {"agree": 4, "disagree": 0}, "on_each_pair's_order": {"agree": 6, "disagree": 0}, "mean_difference": -0.04, "mean_absolute_difference_as_percent_of_the_mean_size": 0.0, "mean_absolute_difference_in_changes_between_members_as_percent_of_their_mean_size": 4.6}, "PBEsol against r²SCAN": {"on_each_member's_sign": {"agree": 4, "disagree": 0}, "on_each_pair's_order": {"agree": 5, "disagree": 0, "too_close_to_tell": 1}, "mean_difference": 0.1, "mean_absolute_difference_as_percent_of_the_mean_size": 0.0, "mean_absolute_difference_in_changes_between_members_as_percent_of_their_mean_size": 12.5}}}, {"quantity": "C 1s binding energy from the Fermi level, in eV", "methods_and_checks": ["Plane-wave PAW DFT in VASP 6.6.1, as the difference of total energies with and without a core hole, corrected on a surface for the hole's periodic images. Each functional takes the same structure, which r²SCAN+rVV10 in our DFT code relaxed, mostly from a learned potential's proposal. Each element's binding energies are tied to one measured line, so the functionals' agreement on their size shows little, and it's their changes between members that test them. The runs have a frozen core, and on our test molecules r²SCAN's 2p shifts of Al, Si, P and S were on average 6 to 7% larger than all-electron PySCF's, by up to 0.6 eV, and some metals' were off by as large a share or more. A small shift whose initial- and final-state parts nearly cancel can be off by a larger one. A member with unlike atoms of an element gives the sort that its note names. Unless the quantity names an element, that atom can be of another element from one member to the next, as the one that binds comes first. Outside metals each face has its own zero, its vacuum level, so a change of binding energy between faces includes that of their potentials, and spectra wouldn't show it as it stands. Members can differ in their site and coverage, and their own records have the known errors."], "members": [{"member": "Cr(CO)6", "note": "1s of C in Cr(CO)6, bonded to O and Cr, and to Si and Ni of the surface; its own record has a doubt; its sort is unchecked against measurements", "r²SCAN": 284.35, "RPBE": 284.41, "PBEsol": 284.64}, {"member": "Ni(CO)4", "note": "1s of C in Ni(CO)4, bonded to O and Ni, and to Si of the surface; its own record has a doubt; its sort is unchecked against measurements", "r²SCAN": 285.6, "RPBE": 285.48, "PBEsol": 285.69}, {"member": "Mo(CO)6", "note": "", "r²SCAN": 284.04, "RPBE": 284.11, "PBEsol": 284.34}, {"member": "W(CO)6", "note": "1s of C in W(CO)6, bonded to O and W, and to Si of the surface; its sort is unchecked against measurements", "r²SCAN": 284.32, "RPBE": 284.31, "PBEsol": 284.53}], "agreement": {"margin": 0.1, "all methods": {"on_each_member's_sign": {"agree": 4, "disagree": 0}, "on_each_pair's_order": {"agree": 5, "disagree": 0, "too_close_to_tell": 1}}, "RPBE against r²SCAN": {"on_each_member's_sign": {"agree": 4, "disagree": 0}, "on_each_pair's_order": {"agree": 5, "disagree": 0, "too_close_to_tell": 1}, "mean_difference": 0.0, "mean_absolute_difference_as_percent_of_the_mean_size": 0.0, "mean_absolute_difference_in_changes_between_members_as_percent_of_their_mean_size": 13.6}, "PBEsol against r²SCAN": {"on_each_member's_sign": {"agree": 4, "disagree": 0}, "on_each_pair's_order": {"agree": 5, "disagree": 0, "too_close_to_tell": 1}, "mean_difference": 0.222, "mean_absolute_difference_as_percent_of_the_mean_size": 0.1, "mean_absolute_difference_in_changes_between_members_as_percent_of_their_mean_size": 15.1}}}, {"quantity": "shift from the substrate's own line, of a surface atom that the species has changed, in eV", "methods_and_checks": ["Plane-wave PAW DFT in VASP 6.6.1, as the difference of total energies with and without a core hole, corrected on a surface for the hole's periodic images. Each functional takes the same structure, which r²SCAN+rVV10 in our DFT code relaxed, mostly from a learned potential's proposal. Each element's binding energies are tied to one measured line, so the functionals' agreement on their size shows little, and it's their changes between members that test them. The runs have a frozen core, and on our test molecules r²SCAN's 2p shifts of Al, Si, P and S were on average 6 to 7% larger than all-electron PySCF's, by up to 0.6 eV, and some metals' were off by as large a share or more. A small shift whose initial- and final-state parts nearly cancel can be off by a larger one. A member with unlike atoms of an element gives the sort that its note names. Unless the quantity names an element, that atom can be of another element from one member to the next, as the one that binds comes first. Outside metals each face has its own zero, its vacuum level, so a change of binding energy between faces includes that of their potentials, and spectra wouldn't show it as it stands. Members can differ in their site and coverage, and their own records have the known errors."], "members": [{"member": "Cr(CO)6", "note": "2p3/2 of surface Ni bonded to 4 Si, and to C of the species; its own record has a doubt; its sort is unchecked against measurements", "r²SCAN": -0.75, "RPBE": -0.71, "PBEsol": -0.7}, {"member": "Ni(CO)4", "note": "2p3/2 of surface Ni bonded to 4 Si, and to C and Ni of the species; its own record has a doubt; its sort is unchecked against measurements", "r²SCAN": 0.05, "RPBE": 0.06, "PBEsol": 0.05}, {"member": "Mo(CO)6", "note": "2p3/2 of surface Ni bonded to 4 Si, and to C of the species; its sort is unchecked against measurements", "r²SCAN": -0.04, "RPBE": -0.03, "PBEsol": -0.03}, {"member": "W(CO)6", "note": "2p3/2 of surface Ni bonded to 4 Si, and to C of the species; its sort is unchecked against measurements", "r²SCAN": -0.36, "RPBE": -0.33, "PBEsol": -0.33}], "agreement": {"margin": 0.1, "all methods": {"on_each_member's_sign": {"agree": 2, "disagree": 0, "too_close_to_tell": 2}, "on_each_pair's_order": {"agree": 5, "disagree": 0, "too_close_to_tell": 1}}, "RPBE against r²SCAN": {"on_each_member's_sign": {"agree": 2, "disagree": 0, "too_close_to_tell": 2}, "on_each_pair's_order": {"agree": 5, "disagree": 0, "too_close_to_tell": 1}, "mean_difference": 0.0225, "mean_absolute_difference_as_percent_of_the_mean_size": 7.5, "mean_absolute_difference_in_changes_between_members_as_percent_of_their_mean_size": 4.0}, "PBEsol against r²SCAN": {"on_each_member's_sign": {"agree": 2, "disagree": 0, "too_close_to_tell": 2}, "on_each_pair's_order": {"agree": 5, "disagree": 0, "too_close_to_tell": 1}, "mean_difference": 0.0225, "mean_absolute_difference_as_percent_of_the_mean_size": 7.5, "mean_absolute_difference_in_changes_between_members_as_percent_of_their_mean_size": 6.3}}}]}